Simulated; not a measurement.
{"material": "amorphous SiO₂/largely crystalline HfO₂ with an oxide layer of 50% Dy and 50% Sm", "family": "dipole layers between amorphous silica and largely crystalline hafnia", "design": {"dopant": "Dy", "codopant": "Sm", "share": 50}, "added_cations_1e14_per_cm2": {"Dy": 3.63, "Sm": 3.63}, "method": "Learned potentials made this structure. NEP89 quenched the two films, and PET-MAD relaxed them, and then, with every mass set to 25 u, melted the middle of the stack at 5000 K, held it at 3200 K for 4.5 ps, cooled it to 1400 K in 9 ps and then to 100 K, and relaxed it. r²SCAN in our DFT code at 500 eV (PAW, Γ point, dipole correction) then relaxed it for up to 12 steps, towards 0.12 eV/Å. Atoms tagged 0 stayed where the potentials put them, and those tagged 2 moved as one body. The undoped stacks' and crystalline oxides' values were calculated beforehand in our DFT code, with the same PAW files. A threshold shift is the vacuum step of a blank, which is the same stack with a layer of HfO₂, less this stack's. The learned potential is poor for open 4f shells, so it melted Y in place of Dy, and only the DFT relaxation tells the two apart. There Dy is trivalent, with its 4f electrons held in the core, so their levels are left out of the gap. The learned potential is poor for open 4f shells, so it melted Y in place of Sm, and only the DFT relaxation tells the two apart. There Sm is trivalent, with its 4f electrons held in the core, so their levels are left out of the gap.", "check_against_measurements": "This method missed its check: for six elements, differences between mean shifts were 0.32 V off, where 0.25 was allowed and predicting no change gives 0.44. That supports a large change's direction, and not its size. The other quantities are unchecked. Measured with Dy alone, in other stacks: about −0.25 V from a 1 nm cap, of which an unknown share reached the interface (Van Elshocht et al., Journal of Vacuum Science and Technology B 27, 209, 2009). No measured shift was compared for Sm.", "limits": "There is no silicon channel, gate metal or fixed charge, and the layer was put at the interface by hand. The potentials have no explicit long-range electrostatics. PET-MAD's energies favour large dipoles more than r²SCAN's do, so it probably exaggerates differences between layers. The slab's free faces can set its gap. The melt's height is fixed by an assumed volume for each oxide, which the added thickness mostly repeats.", "note": "This is one small glass. Its step scatters from glass to glass by 0.6 to 1.2 V, depending on the layer, so only the mean of many is a prediction. A state's shares are as our DFT code divides it among the atoms, and another division would give other shares.", "caution": "Some of these results are doubtful; see the notes after them.", "zero_of_the_shifts": "The blank only adds HfO₂ to HfO₂, which should shift nothing, yet its vacuum step lies 0.26 ± 0.05 V from that of the stack with no layer, for an unknown cause. So the zero of these shifts is unsure by about that much, and those from the blank were mostly more negative than the measured ones.", "threshold_shift_of_all_cells_V": {"mean": -0.524, "standard_error": 0.077, "cells": 128, "mean_from_the_stack_with_no_layer": -0.259}, "r2SCAN": {"vacuum_step_hafnia_less_silica_eV": -0.3, "slab_gap_eV": 4.118, "highest_filled_state_shares": {"O": 0.96, "Si": 0.0, "Hf": 0.04, "Sm": 0.0, "Dy": 0.0}, "lowest_empty_state_shares": {"O": 0.71, "Si": 0.08, "Hf": 0.07, "Sm": 0.04, "Dy": 0.1}, "threshold_shift_V": -1.557, "largest_force_left_eV_per_angstrom": 0.173, "dopants": {"Dy": {"effective_coordination_number": 4.94, "oxygen_bond_angstrom": 2.254, "share_of_its_oxygens_on_Si": 0.59, "share_of_its_oxygens_on_Hf": 0.47}, "Sm": {"effective_coordination_number": 5.91, "oxygen_bond_angstrom": 2.337, "share_of_its_oxygens_on_Si": 0.57, "share_of_its_oxygens_on_Hf": 0.43}}, "Si_O_Si_bridges": 41, "oxygens_on_one_Si": 14, "O_O_bonds": 0}, "structure_from_the_learned_potentials": {"cell_angstrom": [10.5, 10.5, 29.0], "elements": "O O Si O Si O O O O O Si Si O O O O O O O Si O O Si O O O O O Si O O O O Si O Si O Si O O Si O O O Si O O O Si O Si Si Si Si Si O O O O O O O O O Si Si Si Si O Si O Si Hf O O O Hf Hf O O O O O O Hf Hf O O O O O O O O O O O O O O O Hf Hf O O Hf Hf O O Hf Hf O O O Hf O O Hf Hf Hf O Hf O O O O O Hf O O Hf Hf O Hf O O O O Hf Hf O O Hf Hf Sm Dy O O Sm O Dy O Dy O O Sm O Dy O O Sm O O O", "tags": "00010011011110000011101100110101000001010110010010111111110011111000000011221221212122212111122122222211211112222122112211212112221121111212111211111111111111111111", "positions_angstrom": [[3.497, 2.172, 6.108], [4.709, 10.22, 8.435], [0.591, 2.062, 8.47], [7.369, 2.527, 9.228], [2.102, 1.363, 6.118], [1.678, 7.81, 5.01], [0.674, 10.461, 11.423], [1.94, 1.939, 12.399], [9.574, 1.588, 8.126], [8.71, 0.543, 10.394], [6.98, 4.052, 9.617], [9.661, 5.106, 11.156], [5.728, 4.254, 10.657], [1.025, 2.388, 5.453], [9.637, 4.157, 6.201], [4.038, 8.484, 5.662], [7.383, 0.137, 8.077], [5.687, 0.768, 6.268], [2.72, 2.333, 18.294], [4.332, 5.03, 10.974], [10.392, 5.978, 9.988], [10.448, 8.305, 8.743], [4.405, 1.026, 9.403], [8.299, 4.547, 10.444], [1.365, 6.654, 7.391], [8.922, 6.267, 7.822], [8.235, 7.476, 10.012], [2.332, 7.707, 9.654], [2.509, 8.99, 5.768], [6.907, 7.339, 12.404], [2.26, 10.498, 5.243], [2.887, 0.903, 9.98], [4.19, 7.248, 8.039], [8.236, 1.189, 8.945], [9.948, 6.637, 5.476], [6.011, 10.142, 7.41], [7.526, 5.428, 5.781], [3.638, 6.771, 9.466], [5.747, 3.474, 6.183], [3.703, 9.886, 12.331], [4.978, 2.168, 6.723], [0.084, 4.173, 12.022], [0.719, 2.168, 10.055], [4.911, 2.234, 8.366], [9.001, 5.64, 6.33], [4.142, 7.372, 14.782], [5.216, 6.1, 6.143], [1.629, 1.094, 7.667], [1.659, 1.233, 10.982], [0.963, 3.523, 7.83], [5.634, 7.282, 15.546], [9.501, 7.02, 9.102], [4.88, 0.51, 12.295], [4.877, 1.651, 15.023], [8.249, 7.564, 11.635], [3.452, 5.148, 9.564], [4.462, 3.061, 15.688], [3.523, 4.663, 12.275], [6.573, 4.87, 8.236], [2.074, 9.091, 7.321], [9.403, 0.599, 13.154], [5.216, 1.14, 10.802], [9.066, 8.914, 11.978], [4.503, 1.63, 13.422], [9.519, 10.436, 11.659], [6.244, 4.941, 6.629], [4.938, 7.596, 6.671], [1.471, 7.997, 8.316], [6.199, 8.6, 6.943], [1.042, 6.544, 5.792], [1.518, 5.007, 5.508], [0.704, 3.779, 6.228], [1.175, 6.38, 18.705], [4.737, 2.698, 19.908], [6.384, 6.516, 22.174], [9.884, 3.993, 21.985], [8.174, 1.001, 18.389], [8.133, 5.401, 22.467], [8.129, 9.28, 23.92], [8.051, 7.91, 19.739], [6.384, 3.992, 21.983], [8.175, 5.008, 20.319], [2.883, 6.515, 22.176], [10.419, 4.852, 18.034], [4.633, 5.402, 22.466], [1.132, 0.153, 22.452], [8.136, 6.841, 23.987], [8.674, 0.138, 16.406], [9.882, 1.272, 22.166], [10.268, 7.702, 17.961], [1.076, 5.171, 20.343], [6.634, 2.397, 17.98], [4.561, 10.368, 20.276], [4.631, 9.281, 23.924], [4.633, 6.84, 23.99], [10.034, 10.234, 18.442], [6.38, 9.244, 21.971], [4.631, 4.027, 23.936], [9.883, 6.518, 22.165], [4.631, 1.585, 23.981], [9.883, 9.247, 21.969], [6.384, 7.99, 23.557], [4.528, 6.286, 18.613], [2.741, 10.218, 18.216], [2.883, 9.242, 21.97], [10.0, 9.116, 16.554], [9.795, 8.826, 19.898], [1.042, 2.63, 20.153], [8.257, 2.54, 19.814], [1.132, 5.401, 22.465], [9.883, 7.989, 23.552], [1.134, 4.027, 23.937], [1.132, 1.584, 23.983], [2.864, 5.113, 18.393], [2.883, 7.99, 23.557], [2.882, 1.268, 22.165], [8.56, 4.076, 15.691], [2.901, 9.021, 19.866], [9.883, 2.734, 23.564], [6.382, 2.734, 23.563], [4.206, 0.402, 15.874], [1.158, 1.178, 18.77], [8.132, 4.027, 23.939], [8.185, 10.42, 20.274], [2.881, 3.991, 21.981], [6.289, 8.594, 14.876], [0.918, 2.496, 15.0], [4.631, 0.152, 22.451], [1.128, 6.84, 23.987], [6.382, 1.268, 22.168], [6.454, 9.066, 19.895], [2.932, 3.678, 19.863], [8.132, 1.585, 23.985], [10.364, 3.719, 16.283], [1.124, 7.836, 20.154], [6.026, 4.977, 18.158], [4.62, 5.176, 20.355], [1.131, 9.28, 23.923], [9.836, 3.834, 19.822], [8.132, 0.155, 22.451], [6.507, 1.6, 15.137], [4.751, 7.871, 19.839], [6.505, 3.784, 19.774], [2.883, 2.734, 23.561], [7.589, 10.284, 14.486], [1.005, 0.658, 13.957], [2.772, 7.61, 18.152], [0.387, 5.178, 14.966], [5.003, 8.19, 12.84], [1.263, 10.406, 20.357], [3.273, 8.967, 16.361], [1.215, 9.624, 15.618], [1.708, 4.002, 13.382], [6.502, 10.265, 18.302], [10.057, 2.268, 17.898], [6.428, 3.82, 16.255], [9.096, 8.125, 15.132], [8.804, 6.087, 14.569], [5.207, 7.55, 17.091], [9.163, 6.291, 12.252], [4.648, 1.163, 18.319], [6.21, 10.18, 12.71], [6.559, 5.964, 15.313], [4.549, 6.777, 10.874]]}, "structure_after_r2SCAN": {"cell_angstrom": [10.5, 10.5, 29.0], "elements": "O O Si O Si O O O O O Si Si O O O O O O O Si O O Si O O O O O Si O O O O Si O Si O Si O O Si O O O Si O O O Si O Si Si Si Si Si O O O O O O O O O Si Si Si Si O Si O Si Hf O O O Hf Hf O O O O O O Hf Hf O O O O O O O O O O O O O O O Hf Hf O O Hf Hf O O Hf Hf O O O Hf O O Hf Hf Hf O Hf O O O O O Hf O O Hf Hf O Hf O O O O Hf Hf O O Hf Hf Sm Dy O O Sm O Dy O Dy O O Sm O Dy O O Sm O O O", "tags": "00010011011110000011101100110101000001010110010010111111110011111000000011221221212122212111122122222211211112222122112211212112221121111212111211111111111111111111", "positions_angstrom": [[3.497, 2.172, 6.108], [4.709, 10.22, 8.435], [0.591, 2.062, 8.47], [7.367, 2.52, 9.224], [2.102, 1.363, 6.118], [1.678, 7.81, 5.01], [0.744, 10.308, 11.102], [2.026, 1.871, 12.215], [9.574, 1.588, 8.126], [8.734, 0.562, 10.392], [6.999, 4.05, 9.604], [9.634, 5.155, 11.164], [5.756, 4.238, 10.634], [1.025, 2.388, 5.453], [9.637, 4.157, 6.201], [4.038, 8.484, 5.662], [7.383, 0.137, 8.077], [5.687, 0.768, 6.268], [3.203, 2.119, 18.158], [4.365, 5.015, 10.912], [10.404, 5.972, 9.984], [10.448, 8.305, 8.743], [4.406, 1.025, 9.384], [8.318, 4.549, 10.42], [1.365, 6.654, 7.391], [8.922, 6.267, 7.822], [8.275, 7.559, 9.932], [2.32, 7.663, 9.646], [2.509, 8.99, 5.768], [6.753, 7.369, 12.044], [2.26, 10.498, 5.243], [2.876, 0.821, 9.838], [4.19, 7.248, 8.039], [8.236, 1.189, 8.945], [9.948, 6.637, 5.476], [6.011, 10.142, 7.41], [7.526, 5.428, 5.781], [3.61, 6.714, 9.425], [5.747, 3.474, 6.183], [3.504, 10.074, 12.531], [4.978, 2.168, 6.723], [-0.014, 4.3, 12.189], [0.732, 2.187, 10.045], [4.911, 2.234, 8.366], [9.001, 5.64, 6.33], [4.511, 7.051, 14.742], [5.216, 6.1, 6.143], [1.629, 1.094, 7.667], [1.678, 1.148, 10.844], [0.963, 3.523, 7.83], [6.086, 7.03, 15.346], [9.524, 7.016, 9.084], [4.804, 0.58, 12.347], [5.2, 1.443, 14.978], [8.189, 7.63, 11.543], [3.46, 5.087, 9.507], [4.875, 2.63, 16.011], [3.596, 4.643, 12.229], [6.573, 4.87, 8.236], [2.074, 9.091, 7.321], [9.824, 0.561, 13.055], [5.111, 1.17, 10.831], [8.95, 8.998, 11.999], [4.577, 1.747, 13.475], [9.657, 10.42, 11.572], [6.244, 4.941, 6.629], [4.938, 7.596, 6.671], [1.471, 7.997, 8.316], [6.199, 8.6, 6.943], [1.042, 6.544, 5.792], [1.518, 5.007, 5.508], [0.704, 3.779, 6.228], [1.749, 6.138, 18.546], [5.302, 2.499, 19.709], [6.976, 6.261, 22.001], [10.476, 3.738, 21.812], [8.748, 0.762, 18.252], [8.726, 5.145, 22.294], [8.721, 9.025, 23.747], [8.635, 7.678, 19.524], [6.976, 3.736, 21.81], [8.763, 4.769, 20.146], [3.475, 6.26, 22.003], [10.975, 4.608, 17.907], [5.225, 5.146, 22.293], [1.724, -0.102, 22.279], [8.729, 6.586, 23.814], [9.168, -0.074, 16.218], [10.475, 1.017, 21.993], [10.868, 7.462, 17.746], [1.684, 4.91, 20.171], [7.281, 2.196, 17.829], [5.135, 10.122, 20.097], [5.223, 9.026, 23.751], [5.225, 6.585, 23.817], [10.581, 9.984, 18.252], [6.972, 8.989, 21.798], [5.224, 3.772, 23.763], [10.476, 6.263, 21.992], [5.223, 1.33, 23.808], [10.476, 8.992, 21.796], [6.976, 7.735, 23.384], [5.109, 6.047, 18.465], [3.265, 9.976, 18.046], [3.475, 8.986, 21.797], [10.459, 8.866, 16.374], [10.375, 8.582, 19.728], [1.582, 2.36, 20.028], [8.839, 2.282, 19.708], [1.724, 5.146, 22.292], [10.476, 7.733, 23.379], [1.726, 3.772, 23.764], [1.725, 1.329, 23.81], [3.44, 4.878, 18.212], [3.475, 7.735, 23.384], [3.474, 1.012, 21.992], [9.113, 3.815, 15.54], [3.491, 8.789, 19.71], [10.475, 2.479, 23.392], [6.975, 2.478, 23.39], [4.638, 0.037, 15.598], [1.696, 0.93, 18.637], [8.724, 3.772, 23.766], [8.77, 10.168, 20.108], [3.473, 3.736, 21.808], [6.616, 8.362, 14.621], [1.424, 2.281, 14.883], [5.223, -0.104, 22.278], [1.72, 6.584, 23.814], [6.975, 1.013, 21.996], [7.035, 8.833, 19.718], [3.476, 3.454, 19.697], [8.725, 1.33, 23.812], [10.885, 3.463, 16.204], [1.689, 7.579, 19.983], [6.627, 4.772, 18.026], [5.188, 4.95, 20.19], [1.724, 9.024, 23.75], [10.404, 3.579, 19.694], [8.725, -0.101, 22.278], [6.832, 1.469, 14.874], [5.348, 7.641, 19.665], [7.097, 3.548, 19.618], [3.475, 2.478, 23.388], [7.95, 10.1, 14.307], [1.552, 0.427, 13.825], [3.357, 7.37, 18.027], [0.9, 4.999, 14.935], [4.942, 8.166, 12.809], [1.823, 10.137, 20.186], [3.676, 8.678, 16.257], [1.677, 9.341, 15.435], [1.854, 3.85, 13.255], [7.102, 10.022, 18.113], [10.596, 2.019, 17.754], [6.916, 3.633, 16.077], [9.53, 7.867, 14.976], [9.35, 5.811, 14.434], [5.791, 7.277, 16.917], [9.103, 6.385, 12.18], [5.208, 0.987, 18.054], [6.092, 10.178, 12.693], [7.065, 5.762, 15.037], [4.511, 6.74, 10.811]]}, "notes_on_the_results": {"known_limit": "Where our DFT code holds a lanthanide's 4f shell in the core, it uses pslibrary's PAW files with an added f projector. That projector was set by agreement with VASP, so a repeat in VASP isn't wholly independent. "}, "run_times": ["melt and quench of 2 cells with the learned potential PET-MAD, 64 runs (164 atoms): 3,714 to 6,602 s each on 4 vCPUs (AMD EPYC).", "r²SCAN relaxation in our DFT code, 128 runs (164 atoms): 125 to 1,239 s each on 16 vCPUs (AMD EPYC, Intel Xeon).", "HSE06 single point in our DFT code, 4 runs (164 atoms): 522 to 854 s each on 16 vCPUs (AMD EPYC, Intel Xeon)."]}